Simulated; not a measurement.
{"formula": "WO2F2", "space_group": "Pmc2_1", "property": "Seebeck coefficient against doping and temperature", "of": {"carriers": "holes"}, "method": {"name": "Boltzmann equation at a constant relaxation time, on r²SCAN's bands with spin–orbit coupling and without rVV10", "program": "The DFT code and BoltzTraP2 26.3.1", "known_error": "In our only tests with gaps over 1 eV in r²SCAN, on three oxides and TiCoSb, whose gaps reach 2.2 eV, it fell short of all 14 measured coefficients, typically by a third."}, "notes": ["BoltzTraP2 interpolated the bands from 361 k-points that symmetry leaves distinct, and misses further points near the edges by about 2 meV.", "Each mass is that of one parabolic band with as many holes and the same conductivity or Seebeck coefficient.", "While one sign of carrier conducts, the coefficient depends on how the relaxation time changes with energy, and not on its length. The second set of values has scattering in proportion to the density of states, which in doped crystals missed measurements by more, nearly always falling short, and sometimes had the wrong sign.", "The highest power factor is sought among the dopings of 10¹⁷ to 10²¹ per cm³ that give the coefficient the carriers' own sign, and leave the Fermi level within 0.5 eV of the gap.", "Doping only moves the Fermi level in the static crystal's bands, which is crude at 10²¹ per cm³. Phonon drag and polarons are left out, and whether the crystal can be so doped or so heated isn't calculated.", "The remaining notes are on the crystal's structure and ground state.", "The gap in r²SCAN+rVV10 is typically 20 to 30% too narrow, by our tests."], "caution": "Some of these results are doubtful; see the notes after them.", "structure": {"cell": {"a": 6.459, "b": 3.878, "c": 7.67}, "sites": [["W", "2a", 0, 0.0539, 0], ["O", "2a", 0, 0.0052, 0.2284], ["O", "2a", 0, 0.496, 0.481], ["F", "4c", 0.2798, 0.0186, 0.4654]], "relaxed_in": "r²SCAN+rVV10", "starting_structure": "a calculated one from the Materials Project"}, "values": {"net_doping_per_cm3": [1e+18, 1e+19, 1e+20, 1e+21], "seebeck_coefficient_microvolt_per_K": {"300 K": [629, 430, 232, 53], "600 K": [686, 488, 290, 97], "900 K": [719, 521, 322, 125]}, "seebeck_coefficient_with_scattering_by_density_of_states_microvolt_per_K": {"300 K": [627, 429, 231, 50], "600 K": [684, 486, 287, 94], "900 K": [716, 517, 319, 121]}, "seebeck_coefficient_by_axis_microvolt_per_K": {"a": {"300 K": [533, 335, 139, 84], "600 K": [638, 441, 251, 154], "900 K": [743, 571, 390, 275]}, "b": {"300 K": [627, 429, 230, 53], "600 K": [685, 487, 288, 97], "900 K": [720, 521, 323, 128]}, "c": {"300 K": [630, 432, 234, 53], "600 K": [688, 490, 291, 97], "900 K": [719, 520, 322, 122]}}, "conductivity_over_relaxation_time_1e18_per_ohm_m_s": {"300 K": [0.016, 0.16, 1.6, 16], "600 K": [0.016, 0.16, 1.6, 16], "900 K": [0.016, 0.16, 1.6, 15]}, "conductivity_over_relaxation_time_by_axis_1e18_per_ohm_m_s": {"a": {"300 K": [1.6e-06, 1.6e-05, 0.00012, 0.00043], "600 K": [8.5e-07, 8.4e-06, 7.7e-05, 0.00062], "900 K": [7.8e-07, 8e-06, 7.9e-05, 0.0009]}, "b": {"300 K": [0.028, 0.28, 2.8, 27], "600 K": [0.028, 0.28, 2.8, 27], "900 K": [0.027, 0.27, 2.7, 26]}, "c": {"300 K": [0.02, 0.2, 2.0, 21], "600 K": [0.021, 0.21, 2.1, 21], "900 K": [0.02, 0.2, 2.0, 20]}}, "fermi_level_below_the_valence_band_top_eV": {"300 K": [-0.14, -0.08, -0.01, 0.13], "600 K": [-0.31, -0.19, -0.06, 0.13], "900 K": [-0.5, -0.32, -0.13, 0.11]}, "conductivity_mass_in_electron_masses": {"300 K": [1.8, 1.8, 1.7, 1.8], "600 K": [1.8, 1.8, 1.8, 1.8], "900 K": [1.8, 1.8, 1.8, 1.8]}, "seebeck_mass_in_electron_masses": {"300 K": [2.9, 2.8, 2.7, 1.8], "600 K": [2.2, 2.2, 2.2, 1.7], "900 K": [1.9, 1.9, 1.9, 1.6]}, "highest_power_factor_over_relaxation_time_1e10_W_per_m_K2_s": {"300 K": 9.7, "600 K": 19, "900 K": 27}, "doping_at_that_power_factor_per_cm3": {"300 K": 2e+20, "600 K": 4e+20, "900 K": 6e+20}, "seebeck_coefficient_at_that_power_factor_microvolt_per_K": {"300 K": 167, "600 K": 171, "900 K": 174}, "gap_of_these_bands_eV": 2.77}, "ground_state": {"method": "r²SCAN+rVV10", "program": "dft", "energy_above_hull_meV_per_atom": 60, "magnetic_order": "none"}, "notes_on_the_results": {"notes": ["The bands have a gap of 2.77 eV, against a gap of 2.86 eV without spin–orbit coupling.", "Within 0.3 eV of their top, the valence bands have maxima at the zone-boundary point k = (0.5, 0.5, 0) (one valley). Here k is in the reciprocal axes of the conventional cell. Valleys with a barrier of under 15 meV between them count as one.", "The values without an axis are for grains of all orientations side by side. It can conduct under 5% as well along a as it does at best, so the coefficient there is of little use.", "The remaining notes are on the crystal's structure and ground state.", "The crystal lies 60 meV per atom above another structure of this formula, one from the Materials Project in space group Cmcm."]}, "run_times": {"this_property": ["r²SCAN single point, 2 runs (10 atoms): 7 s (54 k-points) and 16 s (200 k-points) on 4 vCPUs (Intel Xeon 6975P-C).", "r²SCAN single point with band energies, 3 runs (10 atoms, 54 k-points): from 5 s (bands at 10 k-points) to 20 s (bands at 87 k-points) on 4 vCPUs, summing to 41 s.", "r²SCAN+SOC single point with band energies, 3 runs (10 atoms, 54 k-points): from 27 s (bands at 45 k-points) to 51 s (bands at 174 k-points) on 16 vCPUs (Intel Xeon), summing to 1.9 min.", "BoltzTraP2, band interpolation and Boltzmann transport (10 atoms, 16 bands, 361 irreducible k-points): 5 s on 4 vCPUs (Intel Xeon).", "BoltzTraP2, band interpolation and search for valleys (10 atoms, 16 bands, 361 irreducible k-points): 3 s on 4 vCPUs (Intel Xeon).", "Together these used 35 vCPU-minutes."]}}